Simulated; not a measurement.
{"formula": "HgInSI", "space_group": "P3m1", "property": "spin–orbit splittings at the band edges", "method": {"name": "r²SCAN with spin–orbit coupling", "program": "dft", "known_error": "In our tests on 11 semiconductors with no atom heavier than tellurium, r²SCAN's split-off energies were typically 5% under the measured ones (in Carrier and Wei, arXiv:cond-mat/0403409), while its gaps are usually too narrow, and its spin splittings have had only one test against measurement (Sakano et al., arXiv:1205.3005)."}, "notes": ["The bands, and so the gap, were made self-consistent with spin–orbit coupling, with no atom moved.", "The remaining notes are on the crystal's structure and ground state.", "Without spin–orbit coupling, a narrow gap in r²SCAN+rVV10 of a compound of Sb, Te, Hg or Tl can be too wide as well as too narrow.", "With spin–orbit coupling a gap in r²SCAN+rVV10 is usually too narrow, so it needn't be nearer the real one than the gap without."], "structure": {"cell": {"a": 4.007, "c": 8.823}, "sites": [["Hg", "1a", 0, 0, 0], ["In", "1a", 0, 0, 0.3009], ["S", "1b", "1/3", "2/3", 0.4233], ["I", "1c", "2/3", "1/3", 0.7892]], "relaxed_in": "r²SCAN+rVV10", "starting_structure": "a calculated one from the Alexandria database"}, "values": {"r²SCAN_gap_without_the_coupling_eV": 1.11, "r²SCAN_gap_with_the_coupling_eV": 0.87, "valence_split_off_energy_eV": 0.9, "valence_spin_splitting_meV": 0, "valence_spin_splitting_coefficient_α_eV_Å": "under 0.05", "conduction_spin_splitting_meV": 8, "conduction_spin_splitting_coefficient_α_eV_Å": 0.37}, "ground_state": {"method": "r²SCAN+rVV10", "program": "dft", "energy_above_hull_meV_per_atom": 52, "magnetic_order": "none"}, "notes_on_the_results": {"notes": ["Without the coupling, the valence edge at A has three levels within 73 meV. With it, the second pair of levels there lies 89 meV lower than the first, and the third 946 meV lower. That fits one threefold level which the crystal field has split, with a split-off energy of 900 meV, though the levels' orbitals weren't examined.", "Without the coupling, the conduction edge isn't a threefold level that lies clear of the other bands, so it gets no split-off energy.", "Spins at the valence edge: the band's two branches lie within 1 meV of each other. Near A they have no splitting that is linear in k, or one with a coefficient under 0.05 eV Å.", "Spins at the conduction edge: the band's two branches lie 8.0 meV apart. The edge lies 0.011 Å⁻¹ from A, where time reversal makes them meet, and 1.3 meV lower than the band there. Near A they part by 2αk, with a linear coefficient α of 0.37 eV Å across [0 0 1] and next to nothing along it. The spins circle round the point at right angles to k, in Rashba's pattern. Their component along any one axis makes up at most 50% of their squared length, with each direction of k weighted by its splitting squared. Rashba's pattern makes up 100% of the spins' squared length, with the same weights."]}, "run_times": {"this_property": ["r²SCAN single point, 2 runs (4 atoms): 4 s (72 k-points) and 9 s (405 k-points) on 4 vCPUs (Intel Xeon).", "r²SCAN single point with band energies, 3 runs (4 atoms, 72 k-points): from 5 s (bands at 21 k-points) to 9 s (bands at 81 k-points) on 4 vCPUs (Intel Xeon), summing to 20 s.", "r²SCAN+SOC single point with band energies (4 atoms, 72 k-points, with a search for the band edges over many further k-points): 20 s on 16 vCPUs (Intel Xeon).", "Together these used 7.5 vCPU-minutes."]}}